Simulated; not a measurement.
{"material": "amorphous Hf₀.₉Nd₀.₁O₁.₉₅ on GaN", "family": "amorphous insulators on GaN and silicon carbide", "design": {"channel": "GaN", "host": "Hf", "guest": "Nd", "share": 0.1, "nitrogen": 0}, "what": "one periodic stack of amorphous Hf₀.₉Nd₀.₁O₁.₉₅ and GaN(0001), with two interfaces", "formula": "Ga120Hf32Nd4H18N120O79", "method": "Quenched from the melt with the learned potential PET-MAD, and partly relaxed in r²SCAN (our DFT code) with the channel's inner planes held. The barriers use this stack's line-up, HSE06 edges for the channel, and dielectric-dependent PBE0 edges for the vibrating glass. The channel is two mirrored halves, whose backs are capped with hydrogen and face each other across a gap.", "check_against_measurements": {"summary": "Barriers for holes were compared with 18 photoemission values from three groups, mostly of simple oxides on GaN. A change of insulator within one group's values was 0.63 eV off, against 1.03 eV for predicting no change, but among the metal oxides alone it was hardly better than predicting no change. Barriers for electrons failed the same check (1.6 eV off, no better than no change), and oxynitrides, the interface's own dipole and the other properties are unchecked.", "properties": {"barrier for holes": {"bar": "missed, with an error in a change of 0.63 eV, where 0.5 was allowed and predicting no change gives 1.03", "least_change_taken_as_resolved": "0.65 eV"}}, "failed": {"barrier for electrons": "an error in a change of 1.63 eV, against a bar of 0.50 and 1.60 for predicting no change"}}, "known_limit": "Against 12 measured cases on GaN and SiC, ten of this method's conduction edges were within about 0.8 eV, as often high as low. MgO's was about 3 eV too low, and that of an oxide of Al and Ti 1.5 eV too high. So a change in the barrier for electrons between insulators was no better than predicting none. Where our DFT code holds a lanthanide's 4f shell in the core, it uses pslibrary's PAW files with an added f projector. That projector was set by agreement with VASP, so a repeat in VASP isn't wholly independent.", "caveats": ["The learned potential treated Nd as La. DFT has Nd with its 4f shell in the core, so the edges leave out any 4f levels.", "By our own rule, a cell is partly crystallised if its cations' strongest Bragg peak is over half a perfect crystal's. Glassy ones have 0.15 to 0.4 of it, and some lie between.", "The hybrid's gaps of these glasses can miss those of real films by about 2 eV either way. Silica's is 9.9 eV against a measured 8.9 (Afanas'ev and Stesmans, 2000), and MgO's barriers on GaN are 2.3 eV for holes and 0.1 for electrons, against a measured 1.2 and 2.8 (Supardan and colleagues, 2019)."], "against_photoemission": "This very pair wasn't compared. In the check's HfO₂ on GaN, the barrier for holes is 0.31 eV above the median of 2 series of measurements (whose values span 1.3 eV). This design may miss by another amount.", "quench_ps": 13.8, "partly_crystallised": false, "strongest_bragg_peak_of_the_cations": 0.284, "barriers_ev": {"electrons": 2.006, "holes": 0.963}, "r2scan_gap_at_one_k_point_ev": 2.246, "largest_force_left_ev_angstrom": 0.09, "structure_from_learned_potential": {"lattice_angstrom": [[9.567, 5.524, 0.0], [-9.567, 5.524, 0.0], [0.0, 0.0, 45.999]], "sites_fractional": [["Ga", 0.9961, 0.4979, 0.609], ["Ga", 0.1648, 0.8328, 0.6091], ["Ga", 0.9928, 0.9953, 0.6101], ["Ga", 0.1657, 0.3316, 0.6104], ["Ga", 0.3293, 0.6649, 0.6094], ["Ga", 0.3305, 0.1667, 0.609], ["Ga", 0.4985, 0.498, 0.6096], ["Ga", 0.6646, 0.832, 0.6093], ["Ga", 0.5004, 0.9998, 0.6099], ["Ga", 0.6621, 0.3321, 0.6091], ["Ga", 0.8294, 0.663, 0.6096], ["Ga", 0.8314, 0.1677, 0.6102], ["N", 0.1625, 0.6655, 0.5957], ["N", 0.3337, 0.0002, 0.5961], ["N", 0.1604, 0.1634, 0.5961], ["N", 0.3307, 0.4993, 0.596], ["N", 0.497, 0.8307, 0.5961], ["N", 0.4965, 0.3307, 0.5951], ["N", 0.6634, 0.6656, 0.5957], ["N", 0.8305, 0.0006, 0.5961], ["N", 0.6644, 0.1652, 0.5957], ["N", 0.831, 0.4983, 0.5955], ["N", 0.9975, 0.8311, 0.5959], ["N", 0.9993, 0.3318, 0.5962], ["Ga", 0.1661, 0.6665, 0.5533], ["Ga", 0.3339, 0.0003, 0.5536], ["Ga", 0.1656, 0.1663, 0.5537], ["Ga", 0.333, 0.4998, 0.5537], ["Ga", 0.4997, 0.833, 0.5536], ["Ga", 0.4997, 0.3331, 0.5532], ["Ga", 0.6661, 0.6664, 0.5535], ["Ga", 0.8333, 0.0004, 0.5536], ["Ga", 0.6665, 0.1664, 0.5535], ["Ga", 0.8331, 0.5, 0.5533], ["Ga", 0.9997, 0.8331, 0.5536], ["Ga", 0.0001, 0.3328, 0.5537], ["N", 0.0, 0.5, 0.5396], ["N", 0.1667, 0.8333, 0.5396], ["N", 0.0, 0.0, 0.5396], ["N", 0.1667, 0.3333, 0.5396], ["N", 0.3333, 0.6667, 0.5396], ["N", 0.3333, 0.1667, 0.5396], ["N", 0.5, 0.5, 0.5396], ["N", 0.6667, 0.8333, 0.5396], ["N", 0.5, 0.0, 0.5396], ["N", 0.6667, 0.3333, 0.5396], ["N", 0.8333, 0.6667, 0.5396], ["N", 0.8333, 0.1667, 0.5396], ["Ga", 0.0, 0.5, 0.497], ["Ga", 0.1667, 0.8333, 0.497], ["Ga", 0.0, 0.0, 0.497], ["Ga", 0.1667, 0.3333, 0.497], ["Ga", 0.3333, 0.6667, 0.497], ["Ga", 0.3333, 0.1667, 0.497], ["Ga", 0.5, 0.5, 0.497], ["Ga", 0.6667, 0.8333, 0.497], ["Ga", 0.5, 0.0, 0.497], ["Ga", 0.6667, 0.3333, 0.497], ["Ga", 0.8333, 0.6667, 0.497], ["Ga", 0.8333, 0.1667, 0.497], ["N", 0.1667, 0.6667, 0.4831], ["N", 0.3333, 1.0, 0.4831], ["N", 0.1667, 0.1667, 0.4831], ["N", 0.3333, 0.5, 0.4831], ["N", 0.5, 0.8333, 0.4831], ["N", 0.5, 0.3333, 0.4831], ["N", 0.6667, 0.6667, 0.4831], ["N", 0.8333, 1.0, 0.4831], ["N", 0.6667, 0.1667, 0.4831], ["N", 0.8333, 0.5, 0.4831], ["N", 0.0, 0.8333, 0.4831], ["N", 1.0, 0.3333, 0.4831], ["Ga", 0.1667, 0.6667, 0.4406], ["Ga", 0.3333, 1.0, 0.4406], ["Ga", 0.1667, 0.1667, 0.4406], ["Ga", 0.3333, 0.5, 0.4406], ["Ga", 0.5, 0.8333, 0.4406], ["Ga", 0.5, 0.3333, 0.4406], ["Ga", 0.6667, 0.6667, 0.4406], ["Ga", 0.8333, 1.0, 0.4406], ["Ga", 0.6667, 0.1667, 0.4406], ["Ga", 0.8333, 0.5, 0.4406], ["Ga", 0.0, 0.8333, 0.4406], ["Ga", 1.0, 0.3333, 0.4406], ["N", 0.0, 0.5, 0.4267], ["N", 0.1667, 0.8333, 0.4267], ["N", 0.0, 0.0, 0.4267], ["N", 0.1667, 0.3333, 0.4267], ["N", 0.3333, 0.6667, 0.4267], ["N", 0.3333, 0.1667, 0.4267], ["N", 0.5, 0.5, 0.4267], ["N", 0.6667, 0.8333, 0.4267], ["N", 0.5, 0.0, 0.4267], ["N", 0.6667, 0.3333, 0.4267], ["N", 0.8333, 0.6667, 0.4267], ["N", 0.8333, 0.1667, 0.4267], ["Ga", 0.0, 0.5, 0.3841], ["Ga", 0.1667, 0.8333, 0.3841], ["Ga", 0.0, 0.0, 0.3841], ["Ga", 0.1667, 0.3333, 0.3841], ["Ga", 0.3333, 0.6667, 0.3841], ["Ga", 0.3333, 0.1667, 0.3841], ["Ga", 0.5, 0.5, 0.3841], ["Ga", 0.6667, 0.8333, 0.3841], ["Ga", 0.5, 0.0, 0.3841], ["Ga", 0.6667, 0.3333, 0.3841], ["Ga", 0.8333, 0.6667, 0.3841], ["Ga", 0.8333, 0.1667, 0.3841], ["N", 0.1667, 0.6667, 0.3702], ["N", 0.3333, 1.0, 0.3702], ["N", 0.1667, 0.1667, 0.3702], ["N", 0.3333, 0.5, 0.3702], ["N", 0.5, 0.8333, 0.3702], ["N", 0.5, 0.3333, 0.3702], ["N", 0.6667, 0.6667, 0.3702], ["N", 0.8333, 1.0, 0.3702], ["N", 0.6667, 0.1667, 0.3702], ["N", 0.8333, 0.5, 0.3702], ["N", 0.0, 0.8333, 0.3702], ["N", 1.0, 0.3333, 0.3702], ["H", 0.3333, 1.0, 0.348], ["H", 0.1667, 0.1667, 0.348], ["H", 0.3333, 0.5, 0.348], ["H", 0.5, 0.8333, 0.348], ["H", 0.6667, 0.6667, 0.348], ["H", 0.6667, 0.1667, 0.348], ["H", 0.8333, 0.5, 0.348], ["H", 0.0, 0.8333, 0.348], ["H", 1.0, 0.3333, 0.348], ["Ga", 0.9985, 0.4955, 0.9981], ["Ga", 0.1626, 0.8246, 0.998], ["Ga", 0.0042, 0.9987, 0.999], ["Ga", 0.168, 0.3332, 0.0013], ["Ga", 0.3295, 0.6613, 0.0009], ["Ga", 0.3308, 0.1652, 0.0067], ["Ga", 0.4983, 0.4987, 0.0], ["Ga", 0.6669, 0.8284, 0.9981], ["Ga", 0.502, 0.9975, 0.0069], ["Ga", 0.667, 0.3318, 0.9988], ["Ga", 0.8352, 0.665, 0.0004], ["Ga", 0.8365, 0.1574, 0.9995], ["N", 0.164, 0.6615, 0.0141], ["N", 0.3317, 0.9961, 0.0126], ["N", 0.1664, 0.1651, 0.0154], ["N", 0.3351, 0.4985, 0.0152], ["N", 0.5011, 0.8309, 0.014], ["N", 0.5, 0.3309, 0.0136], ["N", 0.667, 0.6634, 0.0138], ["N", 0.8331, 0.991, 0.014], ["N", 0.6686, 0.1662, 0.0132], ["N", 0.8317, 0.4958, 0.0137], ["N", 0.0018, 0.8311, 0.0137], ["N", 0.9981, 0.3294, 0.0135], ["Ga", 0.1656, 0.6653, 0.0561], ["Ga", 0.3313, 0.9977, 0.0576], ["Ga", 0.1645, 0.1663, 0.0576], ["Ga", 0.3338, 0.4997, 0.0569], ["Ga", 0.5008, 0.8309, 0.0571], ["Ga", 0.5019, 0.3352, 0.057], ["Ga", 0.6674, 0.6669, 0.0561], ["Ga", 0.8332, 0.9982, 0.056], ["Ga", 0.6693, 0.1689, 0.0568], ["Ga", 0.8341, 0.5002, 0.056], ["Ga", 0.9999, 0.8331, 0.0559], ["Ga", 0.9997, 0.3336, 0.056], ["N", 0.0, 0.5, 0.0704], ["N", 0.1667, 0.8333, 0.0704], ["N", 0.0, 0.0, 0.0704], ["N", 0.1667, 0.3333, 0.0704], ["N", 0.3333, 0.6667, 0.0704], ["N", 0.3333, 0.1667, 0.0704], ["N", 0.5, 0.5, 0.0704], ["N", 0.6667, 0.8333, 0.0704], ["N", 0.5, 0.0, 0.0704], ["N", 0.6667, 0.3333, 0.0704], ["N", 0.8333, 0.6667, 0.0704], ["N", 0.8333, 0.1667, 0.0704], ["Ga", 0.0, 0.5, 0.1129], ["Ga", 0.1667, 0.8333, 0.1129], ["Ga", 0.0, 0.0, 0.1129], ["Ga", 0.1667, 0.3333, 0.1129], ["Ga", 0.3333, 0.6667, 0.1129], ["Ga", 0.3333, 0.1667, 0.1129], ["Ga", 0.5, 0.5, 0.1129], ["Ga", 0.6667, 0.8333, 0.1129], ["Ga", 0.5, 0.0, 0.1129], ["Ga", 0.6667, 0.3333, 0.1129], ["Ga", 0.8333, 0.6667, 0.1129], ["Ga", 0.8333, 0.1667, 0.1129], ["N", 0.1667, 0.6667, 0.1268], ["N", 0.3333, 1.0, 0.1268], ["N", 0.1667, 0.1667, 0.1268], ["N", 0.3333, 0.5, 0.1268], ["N", 0.5, 0.8333, 0.1268], ["N", 0.5, 0.3333, 0.1268], ["N", 0.6667, 0.6667, 0.1268], ["N", 0.8333, 1.0, 0.1268], ["N", 0.6667, 0.1667, 0.1268], ["N", 0.8333, 0.5, 0.1268], ["N", 0.0, 0.8333, 0.1268], ["N", 1.0, 0.3333, 0.1268], ["Ga", 0.1667, 0.6667, 0.1694], ["Ga", 0.3333, 1.0, 0.1694], ["Ga", 0.1667, 0.1667, 0.1694], ["Ga", 0.3333, 0.5, 0.1694], ["Ga", 0.5, 0.8333, 0.1694], ["Ga", 0.5, 0.3333, 0.1694], ["Ga", 0.6667, 0.6667, 0.1694], ["Ga", 0.8333, 1.0, 0.1694], ["Ga", 0.6667, 0.1667, 0.1694], ["Ga", 0.8333, 0.5, 0.1694], ["Ga", 0.0, 0.8333, 0.1694], ["Ga", 1.0, 0.3333, 0.1694], ["N", 0.0, 0.5, 0.1833], ["N", 0.1667, 0.8333, 0.1833], ["N", 0.0, 0.0, 0.1833], ["N", 0.1667, 0.3333, 0.1833], ["N", 0.3333, 0.6667, 0.1833], ["N", 0.3333, 0.1667, 0.1833], ["N", 0.5, 0.5, 0.1833], ["N", 0.6667, 0.8333, 0.1833], ["N", 0.5, 0.0, 0.1833], ["N", 0.6667, 0.3333, 0.1833], ["N", 0.8333, 0.6667, 0.1833], ["N", 0.8333, 0.1667, 0.1833], ["Ga", 0.0, 0.5, 0.2258], ["Ga", 0.1667, 0.8333, 0.2258], ["Ga", 0.0, 0.0, 0.2258], ["Ga", 0.1667, 0.3333, 0.2258], ["Ga", 0.3333, 0.6667, 0.2258], ["Ga", 0.3333, 0.1667, 0.2258], ["Ga", 0.5, 0.5, 0.2258], ["Ga", 0.6667, 0.8333, 0.2258], ["Ga", 0.5, 0.0, 0.2258], ["Ga", 0.6667, 0.3333, 0.2258], ["Ga", 0.8333, 0.6667, 0.2258], ["Ga", 0.8333, 0.1667, 0.2258], ["N", 0.1667, 0.6667, 0.2398], ["N", 0.3333, 1.0, 0.2398], ["N", 0.1667, 0.1667, 0.2398], ["N", 0.3333, 0.5, 0.2398], ["N", 0.5, 0.8333, 0.2398], ["N", 0.5, 0.3333, 0.2398], ["N", 0.6667, 0.6667, 0.2398], ["N", 0.8333, 1.0, 0.2398], ["N", 0.6667, 0.1667, 0.2398], ["N", 0.8333, 0.5, 0.2398], ["N", 0.0, 0.8333, 0.2398], ["N", 1.0, 0.3333, 0.2398], ["H", 0.3333, 1.0, 0.2619], ["H", 0.1667, 0.1667, 0.2619], ["H", 0.3333, 0.5, 0.2619], ["H", 0.5, 0.8333, 0.2619], ["H", 0.6667, 0.6667, 0.2619], ["H", 0.6667, 0.1667, 0.2619], ["H", 0.8333, 0.5, 0.2619], ["H", 0.0, 0.8333, 0.2619], ["H", 1.0, 0.3333, 0.2619], ["O", 0.7851, 0.7043, 0.7451], ["O", 0.3074, 0.592, 0.7516], ["Hf", 0.1588, 0.4955, 0.6741], ["O", 0.4953, 0.2371, 0.8197], ["Hf", 0.2021, 0.303, 0.9232], ["O", 0.6121, 0.6408, 0.7012], ["O", 0.685, 0.0034, 0.8481], ["Hf", 0.7787, 0.7328, 0.8111], ["O", 0.1786, 0.9725, 0.7485], ["O", 0.3294, 0.1988, 0.7749], ["Nd", 0.8634, 0.9462, 0.9301], ["O", 0.3098, 0.4772, 0.698], ["O", 0.4617, 0.7747, 0.9053], ["O", 0.3081, 0.9854, 0.6982], ["Hf", 0.1308, 0.027, 0.7904], ["O", 0.991, 0.8704, 0.8179], ["O", 0.7747, 0.0704, 0.7615], ["O", 0.5121, 0.9416, 0.7996], ["O", 0.1575, 0.8022, 0.9592], ["Hf", 0.3453, 0.1359, 0.7298], ["Hf", 0.9946, 0.8063, 0.7387], ["O", 0.6045, 0.5825, 0.9064], ["O", 0.1775, 0.1689, 0.8206], ["O", 0.2062, 0.0011, 0.8664], ["Hf", 0.0689, 0.7117, 0.8081], ["O", 0.7088, 0.1746, 0.6996], ["Hf", 0.5827, 0.5514, 0.8631], ["O", 0.8528, 0.2997, 0.878], ["O", 0.5067, 0.9777, 0.6504], ["Hf", 0.8122, 0.3493, 0.6739], ["O", 0.3672, 0.8069, 0.8558], ["O", 0.5155, 0.5045, 0.9597], ["O", 0.5893, 0.5326, 0.8129], ["O", 0.8616, 0.6183, 0.7969], ["Hf", 0.4417, 0.6677, 0.7171], ["O", 0.6549, 0.332, 0.9584], ["Hf", 0.2865, 0.6246, 0.877], ["O", 0.7286, 0.0387, 0.9023], ["O", 0.1795, 0.3472, 0.6513], ["Hf", 0.0683, 0.3991, 0.8122], ["O", 0.4811, 0.4697, 0.6483], ["O", 0.7796, 0.4581, 0.7076], ["O", 0.4492, 0.6171, 0.8525], ["Hf", 0.7286, 0.0545, 0.8055], ["O", 0.1918, 0.3365, 0.963], ["Hf", 0.5369, 0.9454, 0.8795], ["O", 0.4686, 0.3388, 0.7126], ["O", 0.1216, 0.4783, 0.8534], ["Hf", 0.3637, 0.3272, 0.8131], ["O", 0.6875, 0.2134, 0.7969], ["Nd", 0.8195, 0.2749, 0.9299], ["O", 0.4128, 0.3496, 0.8576], ["Hf", 0.0057, 0.8634, 0.8673], ["O", 0.9774, 0.9657, 0.6504], ["O", 0.5609, 0.7482, 0.7523], ["O", 0.8101, 0.6602, 0.6488], ["Hf", 0.6548, 0.5036, 0.7278], ["O", 0.0339, 0.0203, 0.9605], ["O", 0.7696, 0.7313, 0.8532], ["Hf", 0.9257, 0.4977, 0.8686], ["O", 0.7834, 0.9393, 0.7046], ["O", 0.9782, 0.4904, 0.9584], ["Hf", 0.3358, 0.844, 0.6754], ["O", 0.3182, 0.218, 0.9137], ["O", 0.0119, 0.2187, 0.9073], ["O", 0.1877, 0.8568, 0.6495], ["O", 0.1767, 0.6187, 0.7995], ["O", 0.7226, 0.4643, 0.8538], ["Hf", 0.116, 0.5431, 0.7429], ["Hf", 0.8782, 0.1336, 0.87], ["O", 0.271, 0.4384, 0.8042], ["O", 0.8202, 0.1223, 0.9611], ["O", 0.4954, 0.1103, 0.7497], ["O", 0.3113, 0.4981, 0.9084], ["O", 0.3468, 0.6586, 0.9623], ["O", 0.9813, 0.833, 0.697], ["O", 0.5032, 0.8562, 0.6987], ["Hf", 0.7891, 0.7816, 0.6751], ["O", 0.8373, 0.6551, 0.9593], ["Hf", 0.6803, 0.0079, 0.6763], ["O", 0.033, 0.699, 0.8501], ["Hf", 0.3484, 0.3409, 0.6755], ["O", 0.924, 0.1917, 0.8245], ["O", 0.2998, 0.1636, 0.6488], ["Hf", 0.7104, 0.4091, 0.8108], ["O", 0.2383, 0.9235, 0.8005], ["Nd", 0.4213, 0.6925, 0.8008], ["O", 0.6846, 0.8513, 0.6499], ["O", 0.2999, 0.667, 0.6495], ["Hf", 0.0228, 0.6652, 0.9327], ["Hf", 0.3722, 0.1663, 0.8778], ["O", 0.992, 0.4777, 0.6498], ["O", 0.0529, 0.6771, 0.7546], ["Hf", 0.4509, 0.0786, 0.7917], ["Hf", 0.6819, 0.5047, 0.9375], ["O", 0.1047, 0.6093, 0.8991], ["O", 0.2363, 0.6711, 0.7034], ["O", 0.9741, 0.7911, 0.9072], ["O", 0.504, 0.1014, 0.8879], ["O", 0.6706, 0.3327, 0.6485], ["O", 0.936, 0.9918, 0.8765], ["O", 0.8261, 0.4972, 0.9102], ["O", 0.0097, 0.4189, 0.7069], ["O", 0.206, 0.1563, 0.7012], ["Hf", 0.1487, 0.9984, 0.6726], ["Hf", 0.759, 0.8933, 0.748], ["O", 0.6514, 0.8013, 0.958], ["O", 0.6626, 0.4103, 0.7647], ["O", 0.8171, 0.1739, 0.6506], ["O", 0.9106, 0.4474, 0.8226], ["Nd", 0.763, 0.2676, 0.746], ["Hf", 0.4761, 0.6514, 0.9364], ["O", 0.9996, 0.3812, 0.769], ["O", 0.9541, 0.9435, 0.7641], ["O", 0.7134, 0.8599, 0.7972]]}, "structure_after_r2scan": {"lattice_angstrom": [[9.567, 5.524, 0.0], [-9.567, 5.524, 0.0], [0.0, 0.0, 45.999]], "sites_fractional": [["Ga", 0.9982, 0.5009, 0.6091], ["Ga", 0.1667, 0.8364, 0.6095], ["Ga", 0.9954, 0.9988, 0.6103], ["Ga", 0.1679, 0.3352, 0.6107], ["Ga", 0.3314, 0.6684, 0.6096], ["Ga", 0.3327, 0.17, 0.6092], ["Ga", 0.5007, 0.5014, 0.6099], ["Ga", 0.6671, 0.8354, 0.6097], ["Ga", 0.5027, 0.003, 0.6101], ["Ga", 0.6646, 0.335, 0.6097], ["Ga", 0.8314, 0.6662, 0.6101], ["Ga", 0.8335, 0.1707, 0.6104], ["N", 0.1644, 0.6687, 0.5959], ["N", 0.3358, 0.0034, 0.5963], ["N", 0.1628, 0.1668, 0.5963], ["N", 0.3327, 0.5026, 0.5961], ["N", 0.4994, 0.834, 0.5964], ["N", 0.4991, 0.334, 0.5954], ["N", 0.6659, 0.6691, 0.5959], ["N", 0.8326, 0.0036, 0.5961], ["N", 0.6666, 0.1683, 0.5958], ["N", 0.8328, 0.5014, 0.5957], ["N", 0.9994, 0.8342, 0.5961], ["N", 0.0014, 0.3348, 0.5963], ["Ga", 0.1662, 0.667, 0.5535], ["Ga", 0.3342, 0.0008, 0.5537], ["Ga", 0.1658, 0.1668, 0.5538], ["Ga", 0.3333, 0.5003, 0.5538], ["Ga", 0.5001, 0.8334, 0.5537], ["Ga", 0.5001, 0.3335, 0.5534], ["Ga", 0.6665, 0.6669, 0.5537], ["Ga", 0.8336, 0.0008, 0.5537], ["Ga", 0.6667, 0.1669, 0.5537], ["Ga", 0.8333, 0.5004, 0.5535], ["Ga", 0.9998, 0.8333, 0.5538], ["Ga", 0.0004, 0.3332, 0.5538], ["N", 0.0, 0.5, 0.5396], ["N", 0.1667, 0.8333, 0.5396], ["N", 0.0, 0.0, 0.5396], ["N", 0.1667, 0.3333, 0.5396], ["N", 0.3333, 0.6667, 0.5396], ["N", 0.3333, 0.1667, 0.5396], ["N", 0.5, 0.5, 0.5396], ["N", 0.6667, 0.8333, 0.5396], ["N", 0.5, 0.0, 0.5396], ["N", 0.6667, 0.3333, 0.5396], ["N", 0.8333, 0.6667, 0.5396], ["N", 0.8333, 0.1667, 0.5396], ["Ga", 0.0, 0.5, 0.497], ["Ga", 0.1667, 0.8333, 0.497], ["Ga", 0.0, 0.0, 0.497], ["Ga", 0.1667, 0.3333, 0.497], ["Ga", 0.3333, 0.6667, 0.497], ["Ga", 0.3333, 0.1667, 0.497], ["Ga", 0.5, 0.5, 0.497], ["Ga", 0.6667, 0.8333, 0.497], ["Ga", 0.5, 0.0, 0.497], ["Ga", 0.6667, 0.3333, 0.497], ["Ga", 0.8333, 0.6667, 0.497], ["Ga", 0.8333, 0.1667, 0.497], ["N", 0.1667, 0.6667, 0.4831], ["N", 0.3333, 1.0, 0.4831], ["N", 0.1667, 0.1667, 0.4831], ["N", 0.3333, 0.5, 0.4831], ["N", 0.5, 0.8333, 0.4831], ["N", 0.5, 0.3333, 0.4831], ["N", 0.6667, 0.6667, 0.4831], ["N", 0.8333, 1.0, 0.4831], ["N", 0.6667, 0.1667, 0.4831], ["N", 0.8333, 0.5, 0.4831], ["N", 0.0, 0.8333, 0.4831], ["N", 1.0, 0.3333, 0.4831], ["Ga", 0.1667, 0.6667, 0.4406], ["Ga", 0.3333, 1.0, 0.4406], ["Ga", 0.1667, 0.1667, 0.4406], ["Ga", 0.3333, 0.5, 0.4406], ["Ga", 0.5, 0.8333, 0.4406], ["Ga", 0.5, 0.3333, 0.4406], ["Ga", 0.6667, 0.6667, 0.4406], ["Ga", 0.8333, 1.0, 0.4406], ["Ga", 0.6667, 0.1667, 0.4406], ["Ga", 0.8333, 0.5, 0.4406], ["Ga", 0.0, 0.8333, 0.4406], ["Ga", 1.0, 0.3333, 0.4406], ["N", 0.0, 0.5, 0.4267], ["N", 0.1667, 0.8333, 0.4267], ["N", 0.0, 0.0, 0.4267], ["N", 0.1667, 0.3333, 0.4267], ["N", 0.3333, 0.6667, 0.4267], ["N", 0.3333, 0.1667, 0.4267], ["N", 0.5, 0.5, 0.4267], ["N", 0.6667, 0.8333, 0.4267], ["N", 0.5, 0.0, 0.4267], ["N", 0.6667, 0.3333, 0.4267], ["N", 0.8333, 0.6667, 0.4267], ["N", 0.8333, 0.1667, 0.4267], ["Ga", 0.0, 0.5, 0.3841], ["Ga", 0.1667, 0.8333, 0.3841], ["Ga", 0.0, 0.0, 0.3841], ["Ga", 0.1667, 0.3333, 0.3841], ["Ga", 0.3333, 0.6667, 0.3841], ["Ga", 0.3333, 0.1667, 0.3841], ["Ga", 0.5, 0.5, 0.3841], ["Ga", 0.6667, 0.8333, 0.3841], ["Ga", 0.5, 0.0, 0.3841], ["Ga", 0.6667, 0.3333, 0.3841], ["Ga", 0.8333, 0.6667, 0.3841], ["Ga", 0.8333, 0.1667, 0.3841], ["N", 0.1667, 0.6667, 0.3702], ["N", 0.3333, 1.0, 0.3702], ["N", 0.1667, 0.1667, 0.3702], ["N", 0.3333, 0.5, 0.3702], ["N", 0.5, 0.8333, 0.3702], ["N", 0.5, 0.3333, 0.3702], ["N", 0.6667, 0.6667, 0.3702], ["N", 0.8333, 1.0, 0.3702], ["N", 0.6667, 0.1667, 0.3702], ["N", 0.8333, 0.5, 0.3702], ["N", 0.0, 0.8333, 0.3702], ["N", 1.0, 0.3333, 0.3702], ["H", 0.3333, 1.0, 0.348], ["H", 0.1667, 0.1667, 0.348], ["H", 0.3333, 0.5, 0.348], ["H", 0.5, 0.8333, 0.348], ["H", 0.6667, 0.6667, 0.348], ["H", 0.6667, 0.1667, 0.348], ["H", 0.8333, 0.5, 0.348], ["H", 0.0, 0.8333, 0.348], ["H", 1.0, 0.3333, 0.348], ["Ga", 0.0003, 0.4984, 0.9975], ["Ga", 0.1636, 0.8273, 0.9981], ["Ga", 0.0046, 0.0009, 0.9989], ["Ga", 0.1695, 0.3352, 0.0012], ["Ga", 0.3315, 0.664, 0.0006], ["Ga", 0.3318, 0.1677, 0.0061], ["Ga", 0.4993, 0.5019, 0.9995], ["Ga", 0.6697, 0.8321, 0.9977], ["Ga", 0.5037, 1.0, 0.0063], ["Ga", 0.6685, 0.3344, 0.9982], ["Ga", 0.8359, 0.6672, 0.0003], ["Ga", 0.8377, 0.1608, 0.9991], ["N", 0.1657, 0.6639, 0.0139], ["N", 0.3333, 0.9987, 0.0128], ["N", 0.1677, 0.1672, 0.0155], ["N", 0.3368, 0.5012, 0.0152], ["N", 0.5035, 0.8338, 0.0139], ["N", 0.5014, 0.3336, 0.0132], ["N", 0.6681, 0.6664, 0.0137], ["N", 0.8341, 0.9945, 0.0141], ["N", 0.6695, 0.169, 0.0133], ["N", 0.8331, 0.498, 0.0136], ["N", 0.0026, 0.8329, 0.0138], ["N", 1.0, 0.3323, 0.0134], ["Ga", 0.1656, 0.6653, 0.0559], ["Ga", 0.3315, 0.9981, 0.0572], ["Ga", 0.1647, 0.1666, 0.0574], ["Ga", 0.334, 0.5001, 0.0567], ["Ga", 0.5011, 0.8314, 0.0567], ["Ga", 0.5022, 0.3357, 0.0565], ["Ga", 0.6675, 0.6674, 0.0559], ["Ga", 0.8331, 0.9987, 0.0558], ["Ga", 0.6694, 0.1693, 0.0565], ["Ga", 0.8343, 0.5004, 0.0557], ["Ga", 0.9998, 0.8333, 0.0559], ["Ga", 0.9999, 0.3341, 0.0557], ["N", 0.0, 0.5, 0.0704], ["N", 0.1667, 0.8333, 0.0704], ["N", 0.0, 0.0, 0.0704], ["N", 0.1667, 0.3333, 0.0704], ["N", 0.3333, 0.6667, 0.0704], ["N", 0.3333, 0.1667, 0.0704], ["N", 0.5, 0.5, 0.0704], ["N", 0.6667, 0.8333, 0.0704], ["N", 0.5, 0.0, 0.0704], ["N", 0.6667, 0.3333, 0.0704], ["N", 0.8333, 0.6667, 0.0704], ["N", 0.8333, 0.1667, 0.0704], ["Ga", 0.0, 0.5, 0.1129], ["Ga", 0.1667, 0.8333, 0.1129], ["Ga", 0.0, 0.0, 0.1129], ["Ga", 0.1667, 0.3333, 0.1129], ["Ga", 0.3333, 0.6667, 0.1129], ["Ga", 0.3333, 0.1667, 0.1129], ["Ga", 0.5, 0.5, 0.1129], ["Ga", 0.6667, 0.8333, 0.1129], ["Ga", 0.5, 0.0, 0.1129], ["Ga", 0.6667, 0.3333, 0.1129], ["Ga", 0.8333, 0.6667, 0.1129], ["Ga", 0.8333, 0.1667, 0.1129], ["N", 0.1667, 0.6667, 0.1268], ["N", 0.3333, 1.0, 0.1268], ["N", 0.1667, 0.1667, 0.1268], ["N", 0.3333, 0.5, 0.1268], ["N", 0.5, 0.8333, 0.1268], ["N", 0.5, 0.3333, 0.1268], ["N", 0.6667, 0.6667, 0.1268], ["N", 0.8333, 1.0, 0.1268], ["N", 0.6667, 0.1667, 0.1268], ["N", 0.8333, 0.5, 0.1268], ["N", 0.0, 0.8333, 0.1268], ["N", 1.0, 0.3333, 0.1268], ["Ga", 0.1667, 0.6667, 0.1694], ["Ga", 0.3333, 1.0, 0.1694], ["Ga", 0.1667, 0.1667, 0.1694], ["Ga", 0.3333, 0.5, 0.1694], ["Ga", 0.5, 0.8333, 0.1694], ["Ga", 0.5, 0.3333, 0.1694], ["Ga", 0.6667, 0.6667, 0.1694], ["Ga", 0.8333, 1.0, 0.1694], ["Ga", 0.6667, 0.1667, 0.1694], ["Ga", 0.8333, 0.5, 0.1694], ["Ga", 0.0, 0.8333, 0.1694], ["Ga", 1.0, 0.3333, 0.1694], ["N", 0.0, 0.5, 0.1833], ["N", 0.1667, 0.8333, 0.1833], ["N", 0.0, 0.0, 0.1833], ["N", 0.1667, 0.3333, 0.1833], ["N", 0.3333, 0.6667, 0.1833], ["N", 0.3333, 0.1667, 0.1833], ["N", 0.5, 0.5, 0.1833], ["N", 0.6667, 0.8333, 0.1833], ["N", 0.5, 0.0, 0.1833], ["N", 0.6667, 0.3333, 0.1833], ["N", 0.8333, 0.6667, 0.1833], ["N", 0.8333, 0.1667, 0.1833], ["Ga", 0.0, 0.5, 0.2258], ["Ga", 0.1667, 0.8333, 0.2258], ["Ga", 0.0, 0.0, 0.2258], ["Ga", 0.1667, 0.3333, 0.2258], ["Ga", 0.3333, 0.6667, 0.2258], ["Ga", 0.3333, 0.1667, 0.2258], ["Ga", 0.5, 0.5, 0.2258], ["Ga", 0.6667, 0.8333, 0.2258], ["Ga", 0.5, 0.0, 0.2258], ["Ga", 0.6667, 0.3333, 0.2258], ["Ga", 0.8333, 0.6667, 0.2258], ["Ga", 0.8333, 0.1667, 0.2258], ["N", 0.1667, 0.6667, 0.2398], ["N", 0.3333, 1.0, 0.2398], ["N", 0.1667, 0.1667, 0.2398], ["N", 0.3333, 0.5, 0.2398], ["N", 0.5, 0.8333, 0.2398], ["N", 0.5, 0.3333, 0.2398], ["N", 0.6667, 0.6667, 0.2398], ["N", 0.8333, 1.0, 0.2398], ["N", 0.6667, 0.1667, 0.2398], ["N", 0.8333, 0.5, 0.2398], ["N", 0.0, 0.8333, 0.2398], ["N", 1.0, 0.3333, 0.2398], ["H", 0.3333, 1.0, 0.2619], ["H", 0.1667, 0.1667, 0.2619], ["H", 0.3333, 0.5, 0.2619], ["H", 0.5, 0.8333, 0.2619], ["H", 0.6667, 0.6667, 0.2619], ["H", 0.6667, 0.1667, 0.2619], ["H", 0.8333, 0.5, 0.2619], ["H", 0.0, 0.8333, 0.2619], ["H", 1.0, 0.3333, 0.2619], ["O", 0.7918, 0.7151, 0.7458], ["O", 0.312, 0.607, 0.7519], ["Hf", 0.1647, 0.5052, 0.6742], ["O", 0.5065, 0.2546, 0.8193], ["Hf", 0.2066, 0.318, 0.923], ["O", 0.6196, 0.6517, 0.7017], ["O", 0.69, 0.023, 0.8486], ["Hf", 0.7898, 0.7495, 0.8104], ["O", 0.1821, 0.99, 0.7487], ["O", 0.3389, 0.2156, 0.7747], ["Nd", 0.8657, 0.9699, 0.9299], ["O", 0.3166, 0.4888, 0.6981], ["O", 0.4735, 0.7908, 0.9057], ["O", 0.3135, 0.9954, 0.6987], ["Hf", 0.1395, 0.0446, 0.7908], ["O", 0.0008, 0.8892, 0.8186], ["O", 0.7823, 0.0842, 0.7616], ["O", 0.5186, 0.9545, 0.7996], ["O", 0.1621, 0.8106, 0.9594], ["Hf", 0.3519, 0.1494, 0.7301], ["Hf", 0.0009, 0.8193, 0.7394], ["O", 0.6101, 0.593, 0.9061], ["O", 0.191, 0.1865, 0.8213], ["O", 0.2076, 0.0156, 0.8671], ["Hf", 0.0833, 0.7334, 0.8088], ["O", 0.7191, 0.1831, 0.7005], ["Hf", 0.5906, 0.5687, 0.8624], ["O", 0.8651, 0.3172, 0.879], ["O", 0.5116, 0.9858, 0.6506], ["Hf", 0.8184, 0.356, 0.6744], ["O", 0.3727, 0.8258, 0.8571], ["O", 0.5211, 0.5127, 0.9596], ["O", 0.5992, 0.551, 0.8126], ["O", 0.8746, 0.6347, 0.7977], ["Hf", 0.4485, 0.6786, 0.7174], ["O", 0.661, 0.3379, 0.9578], ["Hf", 0.2946, 0.6419, 0.8769], ["O", 0.7335, 0.0585, 0.903], ["O", 0.1855, 0.3566, 0.6514], ["Hf", 0.0786, 0.4167, 0.8125], ["O", 0.4884, 0.4802, 0.6487], ["O", 0.7853, 0.4638, 0.7083], ["O", 0.4568, 0.6346, 0.8516], ["Hf", 0.7349, 0.0681, 0.8056], ["O", 0.2, 0.3445, 0.9632], ["Hf", 0.5424, 0.9634, 0.8802], ["O", 0.4757, 0.3519, 0.7129], ["O", 0.131, 0.4923, 0.8537], ["Hf", 0.3748, 0.3449, 0.8125], ["O", 0.6963, 0.2275, 0.7966], ["Nd", 0.8266, 0.2893, 0.9292], ["O", 0.4229, 0.3662, 0.8572], ["Hf", 0.0071, 0.8765, 0.8681], ["O", 0.9834, 0.9749, 0.6506], ["O", 0.5674, 0.7579, 0.7527], ["O", 0.8171, 0.6691, 0.6493], ["Hf", 0.6631, 0.5137, 0.7282], ["O", 0.0326, 0.0251, 0.9609], ["O", 0.7781, 0.7483, 0.8527], ["Hf", 0.9329, 0.5134, 0.8684], ["O", 0.7897, 0.9494, 0.7049], ["O", 0.9835, 0.4965, 0.9579], ["Hf", 0.3406, 0.8543, 0.6757], ["O", 0.3223, 0.2333, 0.9133], ["O", 0.0134, 0.2311, 0.9088], ["O", 0.1924, 0.8661, 0.6497], ["O", 0.1904, 0.6386, 0.8017], ["O", 0.7311, 0.4812, 0.8537], ["Hf", 0.1214, 0.5579, 0.7422], ["Hf", 0.8824, 0.1488, 0.8697], ["O", 0.2797, 0.454, 0.8037], ["O", 0.8187, 0.1309, 0.9608], ["O", 0.5045, 0.126, 0.7495], ["O", 0.3169, 0.5128, 0.9084], ["O", 0.3561, 0.6674, 0.9623], ["O", 0.9874, 0.8441, 0.6977], ["O", 0.5078, 0.8649, 0.699], ["Hf", 0.7954, 0.791, 0.6754], ["O", 0.839, 0.6571, 0.9596], ["Hf", 0.6862, 0.0166, 0.6768], ["O", 0.0402, 0.7155, 0.8506], ["Hf", 0.3548, 0.3516, 0.6758], ["O", 0.9318, 0.2062, 0.8246], ["O", 0.3052, 0.173, 0.649], ["Hf", 0.722, 0.4246, 0.8107], ["O", 0.248, 0.9431, 0.8007], ["Nd", 0.4312, 0.705, 0.7996], ["O", 0.6902, 0.8591, 0.6502], ["O", 0.304, 0.6762, 0.6496], ["Hf", 0.0262, 0.6766, 0.9325], ["Hf", 0.3754, 0.1809, 0.8775], ["O", 0.9966, 0.483, 0.6498], ["O", 0.0662, 0.6961, 0.7552], ["Hf", 0.4622, 0.0952, 0.7915], ["Hf", 0.6852, 0.5115, 0.9369], ["O", 0.1124, 0.6259, 0.8993], ["O", 0.2399, 0.6812, 0.7032], ["O", 0.9751, 0.8019, 0.9079], ["O", 0.5079, 0.1188, 0.8881], ["O", 0.6761, 0.3384, 0.649], ["O", 0.9381, 0.0061, 0.8782], ["O", 0.8315, 0.5073, 0.9103], ["O", 0.0161, 0.4289, 0.707], ["O", 0.213, 0.1681, 0.7012], ["Hf", 0.1545, 0.0084, 0.673], ["Hf", 0.7654, 0.9063, 0.7484], ["O", 0.6619, 0.8122, 0.9574], ["O", 0.6743, 0.4239, 0.7649], ["O", 0.8217, 0.1801, 0.6506], ["O", 0.918, 0.459, 0.8234], ["Nd", 0.7709, 0.2796, 0.7464], ["Hf", 0.4847, 0.6628, 0.9355], ["O", 0.0034, 0.4011, 0.7694], ["O", 0.9569, 0.9528, 0.7654], ["O", 0.7176, 0.8732, 0.7977]]}, "definitions": "The barrier for holes is the channel's valence edge less the insulator's, and that for electrons is the insulator's conduction edge less the channel's. By our own rule, the glass's valence edge passes over one filled level for every 20 anions, which in oxides usually puts it 0.2 to 0.7 eV under the highest, and with nitrogen can put it further. Its conduction edge passes over up to as many empty levels that are spread over fewer than ten atoms.", "run_times": ["r²SCAN and HSE06 on the channel's crystal in our DFT code (4 atoms): 11 s on 16 vCPUs (Intel Xeon).", "melt, quench and vibrations of the glass with PET-MAD, 6 runs (106 atoms): 1,720 to 1,969 s each on 4 vCPUs (AMD EPYC).", "r²SCAN relaxation of the glass in our DFT code, 6 runs (106 atoms): 198 to 349 s each on 16 vCPUs (AMD EPYC, Intel Xeon).", "levels of the glass in our DFT code, once with HSE06 and twice with dielectric-dependent PBE0, 6 runs (106 atoms): 651 to 879 s each on 16 vCPUs (AMD EPYC, Intel Xeon).", "melt and quench of the insulator on the channel with PET-MAD, 10 runs (283 atoms): 747 to 3,498 s each on 16 vCPUs (AMD EPYC, Intel Xeon).", "r²SCAN relaxation of the stack in our DFT code, 10 runs (373 atoms): 627 to 1,147 s each on 16 vCPUs (Intel Xeon)."]}